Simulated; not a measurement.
{"series": "CHCHCCH* → CHCHCC* + H*, on the clean faces of conductors", "what_changes": "the face", "about": "These values are gathered from the members' own records, and the series may have further members that aren't given here. A pair of members is compared in the methods that have both. The methods disagree on it if two put it in opposite orders, each by more than any stated margin, and it's otherwise too close to tell if one is within that margin. Signs are counted likewise. A percentage is null where the mean size is within the margin. Agreement between methods doesn't show that they're right.", "quantities": [{"quantity": "the reaction's energy, in eV", "methods_and_checks": ["Plane-wave PAW DFT. rev-vdW-DF2 made the structures and vibrations, from starts that learned potentials proposed, and r²SCAN+rVV10, optB88-vdW and RPBE are single points on those structures. optB88-vdW is close kin to rev-vdW-DF2, so their agreement shows little, and RPBE has no dispersion, so it binds large fragments too weakly. A star marks what is adsorbed. Each fragment is alone in its cell on a clean face, where a film that grows is crowded and rough. Energies are electronic, with no zero-point energy unless they say so. Against 9 binding energies of H, O and small molecules on Ru, Rh and Ir, derived from measurements, the mean absolute error was 0.33 eV (29% of the mean size) in rev-vdW-DF2, 0.49 (43%) in r²SCAN+rVV10, 0.33 (29%) in optB88-vdW and 0.29 (25%) in RPBE. In rev-vdW-DF2, all of them were too strong. RPBE's error is mostly that of NH₃ and two alkanes, which it binds too weakly or not at all. In rev-vdW-DF2, 7 differences between them of over 0.2 eV (0.61 on average) were 25% off, and 100% had the right sign. So rev-vdW-DF2 missed our pass mark (0.2 eV and 25%, with differences under 50% off and 85% right in sign). Trends between faces are barely tested. No measured case had a halogen, a precursor or a large ligand, or was on Mo or a compound."], "members": [{"member": "CoSi₂(110)", "rev-vdW-DF2": 0.9, "r²SCAN+rVV10": 0.87, "optB88-vdW": 0.98, "RPBE": 1.0}, {"member": "Cu(111)", "rev-vdW-DF2": 0.37, "r²SCAN+rVV10": 0.27, "optB88-vdW": 0.35, "RPBE": 0.38}, {"member": "Ru(10-15)", "rev-vdW-DF2": -0.25, "r²SCAN+rVV10": -0.32, "optB88-vdW": -0.26, "RPBE": -0.35}], "agreement": {"margin": 0.05, "all methods but RPBE": {"on_each_member's_sign": {"agree": 3, "disagree": 0}, "on_each_pair's_order": {"agree": 3, "disagree": 0}}, "all methods": {"on_each_member's_sign": {"agree": 3, "disagree": 0}, "on_each_pair's_order": {"agree": 3, "disagree": 0}}, "r²SCAN+rVV10 against rev-vdW-DF2": {"on_each_member's_sign": {"agree": 3, "disagree": 0}, "on_each_pair's_order": {"agree": 3, "disagree": 0}, "mean_difference": -0.0667, "mean_absolute_difference_as_percent_of_the_mean_size": 13.2, "mean_absolute_difference_in_changes_between_members_as_percent_of_their_mean_size": 6.1}, "optB88-vdW against rev-vdW-DF2": {"on_each_member's_sign": {"agree": 3, "disagree": 0}, "on_each_pair's_order": {"agree": 3, "disagree": 0}, "mean_difference": 0.0167, "mean_absolute_difference_as_percent_of_the_mean_size": 7.2, "mean_absolute_difference_in_changes_between_members_as_percent_of_their_mean_size": 8.7}, "RPBE against rev-vdW-DF2": {"on_each_member's_sign": {"agree": 3, "disagree": 0}, "on_each_pair's_order": {"agree": 3, "disagree": 0}, "mean_difference": 0.00333, "mean_absolute_difference_as_percent_of_the_mean_size": 13.8, "mean_absolute_difference_in_changes_between_members_as_percent_of_their_mean_size": 17.4}}}, {"quantity": "the barrier, as the rise from the reactants to the highest of them, the top and the products, in eV", "methods_and_checks": ["Plane-wave PAW DFT. rev-vdW-DF2 made the structures and vibrations, from starts that learned potentials proposed, and r²SCAN+rVV10, optB88-vdW and RPBE are single points on those structures. optB88-vdW is close kin to rev-vdW-DF2, so their agreement shows little, and RPBE has no dispersion, so it binds large fragments too weakly. A star marks what is adsorbed. Each fragment is alone in its cell on a clean face, where a film that grows is crowded and rough. Energies are electronic, with no zero-point energy unless they say so. Against 15 barriers of small molecules on Ru, Rh, Ir and NiAl, derived from measurements (three are those of functionals that match molecular beams, one of them RPBE), the mean absolute error was 0.41 eV (46% of the mean size) in rev-vdW-DF2, 0.50 (55%) in r²SCAN+rVV10, 0.35 (39%) in optB88-vdW and 0.16 (18%) in RPBE. On average rev-vdW-DF2 put the 7 from the gas 0.56 eV (77%) too low, the 5 splittings on the surface 0.29 eV (31%) too low and the 3 recombinations 0.28 eV (22%) too high. In rev-vdW-DF2, 29 differences between them of over 0.2 eV (0.87 on average) were 58% off, and 86% had the right sign. So rev-vdW-DF2 missed our pass mark (0.2 eV and 25%, with differences under 50% off and 85% right in sign). RPBE met it. Trends between faces are barely tested. No measured case had a halogen, a precursor or a large ligand, or was on Mo or a silicide."], "members": [{"member": "CoSi₂(110)", "rev-vdW-DF2": 1.75, "r²SCAN+rVV10": 1.83, "optB88-vdW": 1.81, "RPBE": 1.82}, {"member": "Cu(111)", "rev-vdW-DF2": 1.34, "r²SCAN+rVV10": 1.37, "optB88-vdW": 1.35, "RPBE": 1.36}, {"member": "Ru(10-15)", "rev-vdW-DF2": 0.51, "r²SCAN+rVV10": 0.49, "optB88-vdW": 0.53, "RPBE": 0.43}], "agreement": {"margin": 0.05, "all methods but RPBE": {"on_each_member's_sign": {"agree": 3, "disagree": 0}, "on_each_pair's_order": {"agree": 3, "disagree": 0}}, "all methods": {"on_each_member's_sign": {"agree": 3, "disagree": 0}, "on_each_pair's_order": {"agree": 3, "disagree": 0}}, "r²SCAN+rVV10 against rev-vdW-DF2": {"on_each_member's_sign": {"agree": 3, "disagree": 0}, "on_each_pair's_order": {"agree": 3, "disagree": 0}, "mean_difference": 0.03, "mean_absolute_difference_as_percent_of_the_mean_size": 3.6, "mean_absolute_difference_in_changes_between_members_as_percent_of_their_mean_size": 8.1}, "optB88-vdW against rev-vdW-DF2": {"on_each_member's_sign": {"agree": 3, "disagree": 0}, "on_each_pair's_order": {"agree": 3, "disagree": 0}, "mean_difference": 0.03, "mean_absolute_difference_as_percent_of_the_mean_size": 2.5, "mean_absolute_difference_in_changes_between_members_as_percent_of_their_mean_size": 4.0}, "RPBE against rev-vdW-DF2": {"on_each_member's_sign": {"agree": 3, "disagree": 0}, "on_each_pair's_order": {"agree": 3, "disagree": 0}, "mean_difference": 0.00333, "mean_absolute_difference_as_percent_of_the_mean_size": 4.7, "mean_absolute_difference_in_changes_between_members_as_percent_of_their_mean_size": 12.1}}}]}